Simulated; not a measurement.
{"formula": "FeAlGe", "space_group": "P4/nmm", "property": "relaxed structure and formation energy", "method": {"name": "r²SCAN", "program": "dft", "known_error": "On magnetic metals in our tests, it missed measured formation enthalpies by 0.08 eV per atom and volumes by 2% on average. Its competing phases and elements may have used one too. Put on one zero, their energies agreed within 0.13 meV per atom in nine of ten, but about one magnetic run in fifty ended in another state."}, "notes": ["A learned potential took the relaxation's first steps, and DFT finished it. No distortion of lower symmetry was looked for, except any that an order of spins or orbitals brings, so the crystal may be unstable against one.", "The hull is built from a list of measured and predicted phases of these elements, in the same method. Most of those were relaxed by a learned potential and then loosely by DFT, which in a few left the potential's cell as it was.", "In our tests the cohesive energies of 22 transition metals missed by 0.4 eV per atom on average, and a compound carries its elements' errors in proportion.", "The states at the Fermi level are averaged over about 0.1 eV.", "The formation energy is relative to ferromagnetic bcc Fe, fcc Al and diamond Ge.", "Our list of phases has no other structure of this formula, so none was compared.", "r²SCAN puts the magnetic metals Cr, Fe and Co too low in energy beside many of their compounds, so one that has been made can seem unstable, most of all where that element is among its competing phases. In our tests, the formation energies of CoSb, Co₂P, Zr₂Co, HfCo₂, FeGe, FeSi and Cr₃Si lay about 0.1 to 0.2 eV per atom above measured ones, but those of Pt's alloys with Cr or Fe (CrPt₃, FePt, FePt₃ and Fe₃Pt) lay about as far below.", "r²SCAN can give a metal moments that are too large, or that the real one lacks, and can choose the wrong order."], "caution": "Some of these results are doubtful; see the notes after them.", "values": {"formation_energy_eV_per_atom": -0.098, "energy_above_hull_meV_per_atom": 64, "cohesive_energy_eV_per_atom": 4.14, "band_gap_eV": 0.0, "states_at_fermi_level_per_eV_per_atom": 0.25, "unenhanced_sommerfeld_coefficient_mJ_per_K2_per_mol_of_atoms": 0.58, "density_g_per_cm3": 5.92, "volume_Å3_per_atom": 14.53, "magnetic_order": "antiferromagnetic", "kind_of_order_is_decided_in_this_method": true, "net_moment_μB_per_formula_unit": 0.0, "dimensions_of_bonding": 3, "is_polar": false, "nearest_neighbours_Å": {"Fe–Ge": 2.47, "Fe–Al": 2.52}, "neighbours": {"Fe": "4 Ge at 2.47 Å, 4 Al at 2.52 Å and 4 Fe at 2.80 Å [distorted cuboctahedron]", "Al": "4 Fe at 2.52 Å and 5 Ge (1 at 2.53 and 4 at 2.80 Å)", "Ge": "4 Fe at 2.47 Å and 5 Al (1 at 2.53 and 4 at 2.80 Å)"}, "shortest_distances_of_other_pairs_Å": {"Al–Al": 3.72, "Ge–Ge": 3.82}, "lowest_mixture_of_other_formulas": [{"formula": "Fe3Al4", "space_group": "C2/m", "share_of_atoms": 0.467, "formation_energy_eV_per_atom": -0.251, "structure_is_by_analogy": true}, {"formula": "Ge", "share_of_atoms": 0.333}, {"formula": "Fe2Al", "space_group": "P-3m1", "share_of_atoms": 0.2, "formation_energy_eV_per_atom": -0.227, "structure_is_from": "Alexandria"}], "energy_above_that_mixture_meV_per_atom": 64}, "structure": {"origin_choice": 2, "cell": {"a": 3.958, "c": 5.565}, "sites": [["Fe", "2a", 0.75, 0.25, 0], ["Al", "2c", 0.25, 0.25, 0.2795], ["Ge", "2c", 0.25, 0.25, 0.7342]], "relaxed_in": "r²SCAN", "before_relaxation": {"source": "a guess, made by putting other elements into another crystal's structure, and relaxing or resizing it with learned potentials", "space_group": "P4/nmm", "origin_choice": 2, "cell": {"a": 3.909, "c": 5.465}, "sites": [["Fe", "2a", 0.75, 0.25, 0], ["Al", "2c", 0.25, 0.25, 0.2775], ["Ge", "2c", 0.25, 0.25, 0.7418]]}}, "notes_on_the_results": {"notes": ["The relaxed crystal is itself among the listed phases, one built by analogy with a form of MnAlGe.", "In its magnetic order, a distortion strains the crystal by up to 2.7%, which is averaged out in the structure that is given.", "It has no gap, as the valence and conduction bands overlap, by at least 0.52 eV."]}, "run_times": {"relaxation_and_ground_state": ["The learned potential PET-OMat, first guess at the structure, which DFT may not use (6 atoms): 7 s on 4 vCPUs (AMD EPYC).", "r²SCAN single point, 18 runs: from 7 s (6 atoms, 96 k-points, spin-polarised) to 17 s (12 atoms, 200 k-points, spin-polarised, light settings) on 4 vCPUs (AMD EPYC), summing to 3.1 min.", "r²SCAN single point, 5 runs (spin-polarised): from 9 s (12 atoms, 250 k-points, light settings) to 14 s (24 atoms, 96 k-points, light settings) on 16 vCPUs (AMD EPYC), summing to 53 s.", "r²SCAN relaxation, 5 runs (spin-polarised): from 13 s (6 atoms, 972 k-points, 7 steps) to 28 s (12 atoms, 245 k-points, 13 steps) on 16 vCPUs (AMD EPYC), summing to 98 s.", "r²SCAN relaxation (6 atoms, 490 k-points, 6 steps): 15 s on 4 vCPUs (AMD EPYC).", "r²SCAN single point with band energies, 4 runs (12 atoms, 600 k-points, spin-polarised): from 16 s (bands at 30 k-points) to 46 s (bands at 674 k-points) on 16 vCPUs (AMD EPYC), summing to 1.8 min.", "Together these used 83 vCPU-minutes."]}}